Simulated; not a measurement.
{"material": "amorphous SiO₂/largely crystalline HfO₂ with an oxide layer of 75% Y and 25% P", "family": "dipole layers between amorphous silica and largely crystalline hafnia", "design": {"dopant": "P", "codopant": "Y", "share": 75}, "added_cations_1e14_per_cm2": {"P": 1.81, "Y": 5.44}, "method": "Learned potentials made this structure. NEP89 quenched the two films, and PET-MAD relaxed them, and then, with every mass set to 25 u, melted the middle of the stack at 5000 K, held it at 3200 K for 4.5 ps, cooled it to 1400 K in 9 ps and then to 100 K, and relaxed it. r²SCAN at 500 eV (PAW, Γ point, dipole correction) then relaxed it for up to 12 steps, towards 0.12 eV/Å. Atoms tagged 0 stayed where the potentials put them, and those tagged 2 moved as one body. The undoped stacks' and crystalline oxides' values were calculated beforehand in the DFT code, with the same PAW files. A threshold shift is the vacuum step of a blank, which is the same stack with a layer of HfO₂, less this stack's. In trials with P alone, no chain of bonds joined the silica to the hafnia in 3 of 16 cells. The shift of such a cell is that of two separate faces with the oxide between them, and not of a bonded gate stack.", "check_against_measurements": "This method missed its check: for six elements, differences between mean shifts were 0.32 V off, where 0.25 was allowed and predicting no change gives 0.44. That supports a large change's direction, and not its size. The other quantities are unchecked. No measured shift was compared for P. Measured with Y alone, in other stacks: −0.14 V for 0.1 nm of its oxide, and −0.22 V for 0.7 nm (Zheng et al., IEEE Transactions on Electron Devices, 2022).", "limits": "There is no silicon channel, gate metal or fixed charge, and the layer was put at the interface by hand. The potentials have no explicit long-range electrostatics. PET-MAD's energies favour large dipoles more than r²SCAN's do, so it probably exaggerates differences between layers. The slab's free faces can set its gap. The melt's height is fixed by an assumed volume for each oxide, which the added thickness mostly repeats.", "note": "This is one small glass. Its step scatters from glass to glass by 0.6 to 1.2 V, depending on the layer, so only the mean of many is a prediction. A state's shares are as the DFT code divides it among the atoms, and another division would give other shares.", "zero_of_the_shifts": "The blank only adds HfO₂ to HfO₂, which should shift nothing, yet its vacuum step lies 0.26 ± 0.05 V from that of the stack with no layer, for an unknown cause. So the zero of these shifts is unsure by about that much, and those from the blank were mostly more negative than the measured ones.", "threshold_shift_of_all_cells_V": {"mean": -0.339, "standard_error": 0.076, "cells": 128, "mean_from_the_stack_with_no_layer": -0.074}, "r2SCAN": {"vacuum_step_hafnia_less_silica_eV": -0.541, "slab_gap_eV": 4.142, "highest_filled_state_shares": {"Si": 0.0, "O": 0.95, "Hf": 0.05, "Y": 0.0, "P": 0.0}, "lowest_empty_state_shares": {"Si": 0.25, "O": 0.55, "Hf": 0.0, "Y": 0.2, "P": 0.0}, "threshold_shift_V": -1.764, "largest_force_left_eV_per_angstrom": 0.114, "dopants": {"P": {"effective_coordination_number": 3.94, "oxygen_bond_angstrom": 1.548, "share_of_its_oxygens_on_Si": 0.0, "share_of_its_oxygens_on_Hf": 0.5}, "Y": {"effective_coordination_number": 4.89, "oxygen_bond_angstrom": 2.26, "share_of_its_oxygens_on_Si": 0.43, "share_of_its_oxygens_on_Hf": 0.38}}, "Si_O_Si_bridges": 43, "oxygens_on_one_Si": 10, "O_O_bonds": 0}, "structure_from_the_learned_potentials": {"cell_angstrom": [10.5, 10.5, 30.0], "elements": "Si O Si Si Si O O Si O O Si O O O O O Si O Si O O O O Si O Si Si O O O O Si O O O Si Si Si O O O Si Si Si Si O Si O O O O O O Si O O Si O O O O O O O O O Si O O Si O O Hf Hf O O O O Hf O Hf O O O O O O O Hf O O O O Hf Hf O O O Hf Hf O O Hf Hf O O O Hf O O O O O O O Hf Hf O Hf O O O O O O O O Hf O Hf O Hf Hf O O Hf O Hf O Hf O Hf Hf O O O O Y P Y O O O Y Y P O O O O O O Y Y O O", "tags": "0001010000011000011101010110001101000011101101101010110000110100111010112122212111221112112122221221222122112211222122111122111212112112212211111111111111111111111111", "positions_angstrom": [[4.517, 4.554, 6.441], [3.075, 4.313, 7.134], [4.161, 9.939, 6.458], [8.893, 5.519, 11.113], [8.043, 7.101, 6.523], [4.28, 0.88, 10.516], [4.951, 3.144, 5.784], [3.866, 0.668, 8.939], [1.1, 3.578, 8.801], [8.564, 9.489, 8.889], [5.426, 1.963, 6.801], [7.744, 8.571, 11.293], [3.413, 2.489, 12.615], [9.339, 2.092, 8.529], [1.422, 2.11, 6.693], [8.844, 5.83, 5.927], [1.598, 0.598, 7.274], [6.78, 8.629, 13.819], [4.352, 1.252, 12.13], [0.722, 9.462, 17.032], [9.036, 8.365, 6.585], [9.142, 6.81, 10.103], [6.899, 2.22, 7.367], [2.304, 9.596, 16.69], [2.257, 0.732, 8.752], [5.796, 5.611, 11.378], [8.958, 8.466, 10.201], [7.51, 6.721, 8.021], [4.508, 1.939, 8.155], [8.569, 0.456, 6.632], [1.765, 4.3, 12.041], [2.954, 9.352, 13.705], [5.689, 4.797, 7.548], [3.169, 5.044, 13.994], [2.621, 10.382, 6.238], [6.006, 6.187, 8.32], [9.541, 4.578, 6.642], [8.461, 1.982, 7.148], [7.337, 5.068, 11.279], [5.594, 6.202, 9.878], [10.341, 9.057, 10.858], [9.264, 9.726, 7.422], [3.301, 4.136, 12.625], [5.548, 7.536, 13.949], [1.624, 3.633, 7.248], [5.825, 1.603, 12.725], [0.235, 9.512, 12.402], [5.227, 0.574, 5.986], [7.924, 0.23, 12.637], [0.638, 4.596, 6.383], [4.477, 4.18, 16.808], [5.017, 7.252, 7.599], [1.621, 8.728, 12.927], [7.952, 9.14, 12.808], [9.304, 4.631, 8.276], [4.519, 5.859, 5.45], [5.155, 7.275, 5.972], [0.322, 10.137, 7.467], [2.939, 0.09, 17.811], [3.753, 10.42, 12.824], [6.736, 7.377, 5.589], [2.477, 9.978, 15.108], [4.384, 8.617, 5.551], [4.37, 9.854, 8.097], [9.568, 5.809, 12.515], [9.66, 3.988, 10.657], [7.349, 1.563, 13.323], [8.979, 3.137, 6.126], [5.65, 6.802, 15.4], [10.008, 3.449, 9.161], [4.582, 4.573, 11.676], [0.422, 0.59, 12.518], [3.76, 2.898, 23.03], [2.112, 6.646, 20.247], [9.003, 1.487, 22.545], [3.762, 1.526, 24.504], [2.012, 4.016, 22.728], [8.818, 10.348, 18.766], [0.261, 2.901, 23.026], [7.167, 9.1, 17.031], [5.468, 1.285, 20.44], [8.96, 2.535, 18.891], [5.508, 1.487, 22.544], [3.758, 6.786, 24.475], [2.016, 2.936, 18.986], [7.223, 7.876, 20.918], [7.258, 0.14, 20.772], [2.015, 9.273, 22.716], [5.534, 6.502, 20.441], [5.284, 1.892, 16.214], [7.26, 4.346, 24.549], [0.446, 5.343, 20.371], [3.757, 4.344, 24.55], [0.263, 8.156, 22.996], [5.508, 5.494, 24.114], [9.008, 4.013, 22.734], [5.494, 2.697, 19.016], [3.766, 9.582, 24.534], [9.013, 0.231, 24.122], [0.017, 8.939, 18.824], [5.508, 4.014, 22.738], [0.262, 4.346, 24.543], [7.263, 8.152, 23.0], [3.856, 4.042, 19.081], [0.259, 6.786, 24.468], [5.506, 6.741, 22.522], [3.771, 2.656, 20.88], [9.02, 6.454, 20.411], [5.517, 9.27, 22.719], [2.012, 6.746, 22.518], [5.671, 10.492, 18.771], [2.792, 5.692, 18.393], [7.257, 1.528, 24.506], [0.264, 9.584, 24.534], [0.262, 1.527, 24.495], [9.058, 1.176, 20.396], [3.764, 8.153, 22.998], [7.257, 6.786, 24.477], [7.226, 3.899, 19.289], [3.882, 7.883, 20.797], [0.301, 4.481, 17.166], [7.283, 2.622, 20.891], [9.004, 6.742, 22.519], [7.267, 9.583, 24.54], [9.117, 6.018, 16.113], [3.794, 5.33, 20.645], [3.673, 0.145, 20.41], [2.012, 5.494, 24.107], [6.102, 3.939, 14.831], [7.257, 2.9, 23.031], [0.211, 2.581, 20.876], [7.204, 9.198, 19.338], [9.01, 5.494, 24.109], [0.078, 7.859, 20.77], [8.862, 5.06, 18.892], [5.515, 0.232, 24.123], [2.016, 1.49, 22.543], [0.092, 3.826, 19.114], [9.012, 9.271, 22.717], [2.015, 0.232, 24.12], [5.612, 7.848, 18.823], [2.051, 1.411, 20.397], [3.891, 9.159, 18.954], [7.256, 5.34, 20.793], [2.001, 8.405, 19.258], [4.001, 8.115, 13.955], [1.148, 6.308, 15.708], [8.422, 3.811, 14.972], [0.049, 5.958, 16.771], [3.434, 6.142, 16.215], [7.659, 1.513, 14.945], [8.316, 2.813, 12.935], [8.631, 7.753, 18.841], [0.934, 5.692, 13.574], [7.145, 7.024, 17.08], [5.654, 3.367, 16.176], [10.488, 3.836, 14.279], [3.3, 8.278, 16.952], [0.246, 6.895, 17.939], [7.043, 3.507, 17.017], [5.723, 6.66, 12.605], [5.729, 5.265, 18.787], [7.004, 0.717, 16.898], [0.076, 2.71, 12.488], [0.449, 0.155, 20.058], [9.495, 8.845, 13.29]]}, "structure_after_r2SCAN": {"cell_angstrom": [10.5, 10.5, 30.0], "elements": "Si O Si Si Si O O Si O O Si O O O O O Si O Si O O O O Si O Si Si O O O O Si O O O Si Si Si O O O Si Si Si Si O Si O O O O O O Si O O Si O O O O O O O O O Si O O Si O O Hf Hf O O O O Hf O Hf O O O O O O O Hf O O O O Hf Hf O O O Hf Hf O O Hf Hf O O O Hf O O O O O O O Hf Hf O Hf O O O O O O O O Hf O Hf O Hf Hf O O Hf O Hf O Hf O Hf Hf O O O O Y P Y O O O Y Y P O O O O O O Y Y O O", "tags": "0001010000011000011101010110001101000011101101101010110000110100111010112122212111221112112122221221222122112211222122111122111212112112212211111111111111111111111111", "positions_angstrom": [[4.517, 4.554, 6.441], [3.075, 4.313, 7.134], [4.161, 9.939, 6.458], [8.925, 5.502, 11.059], [8.043, 7.101, 6.523], [4.315, 0.868, 10.475], [4.951, 3.144, 5.784], [3.866, 0.668, 8.939], [1.1, 3.578, 8.801], [8.564, 9.489, 8.889], [5.426, 1.963, 6.801], [7.789, 8.404, 11.221], [3.461, 2.42, 12.575], [9.339, 2.092, 8.529], [1.422, 2.11, 6.693], [8.844, 5.83, 5.927], [1.598, 0.598, 7.274], [6.787, 8.614, 13.682], [4.427, 1.205, 12.08], [0.792, 9.241, 16.72], [9.036, 8.365, 6.585], [9.246, 6.748, 10.008], [6.899, 2.22, 7.367], [2.36, 9.534, 16.507], [2.257, 0.732, 8.752], [5.845, 5.537, 11.292], [9.002, 8.393, 10.138], [7.51, 6.721, 8.021], [4.508, 1.939, 8.155], [8.569, 0.456, 6.632], [1.886, 4.254, 11.827], [3.009, 9.306, 13.591], [5.689, 4.797, 7.548], [3.246, 5.01, 13.807], [2.621, 10.382, 6.238], [6.006, 6.187, 8.32], [9.541, 4.578, 6.642], [8.461, 1.982, 7.148], [7.377, 5.014, 11.127], [5.572, 6.212, 9.851], [10.379, 8.976, 10.802], [9.264, 9.726, 7.422], [3.386, 4.066, 12.484], [5.581, 7.498, 13.796], [1.624, 3.633, 7.248], [5.921, 1.567, 12.577], [0.28, 9.433, 12.339], [5.227, 0.574, 5.986], [7.957, 0.137, 12.356], [0.638, 4.596, 6.383], [4.58, 4.01, 16.394], [5.017, 7.252, 7.599], [1.671, 8.649, 12.844], [7.989, 9.074, 12.688], [9.304, 4.631, 8.276], [4.519, 5.859, 5.45], [5.155, 7.275, 5.972], [0.322, 10.137, 7.467], [2.854, -0.01, 17.746], [3.848, 10.342, 12.713], [6.736, 7.377, 5.589], [2.574, 10.023, 14.96], [4.384, 8.617, 5.551], [4.37, 9.854, 8.097], [9.51, 5.84, 12.49], [9.733, 4.0, 10.649], [7.478, 1.49, 13.081], [8.979, 3.137, 6.126], [5.709, 6.685, 15.186], [10.008, 3.449, 9.161], [4.683, 4.445, 11.551], [0.533, 0.495, 12.436], [3.881, 2.626, 22.6], [2.206, 6.369, 19.848], [9.124, 1.215, 22.114], [3.883, 1.254, 24.074], [2.134, 3.744, 22.297], [8.944, 10.103, 18.408], [0.382, 2.629, 22.595], [7.296, 8.95, 16.664], [5.59, 1.054, 20.034], [9.071, 2.276, 18.436], [5.629, 1.215, 22.114], [3.879, 6.513, 24.045], [2.137, 2.713, 18.542], [7.337, 7.618, 20.494], [7.363, -0.102, 20.378], [2.136, 9.0, 22.286], [5.656, 6.242, 20.028], [5.43, 1.76, 15.778], [7.381, 4.074, 24.118], [0.561, 5.068, 19.971], [3.878, 4.071, 24.12], [0.384, 7.884, 22.566], [5.629, 5.222, 23.683], [9.13, 3.741, 22.303], [5.633, 2.437, 18.562], [3.887, 9.31, 24.104], [9.134, -0.041, 23.691], [0.11, 8.704, 18.509], [5.629, 3.742, 22.308], [0.383, 4.074, 24.112], [7.384, 7.88, 22.57], [3.977, 3.79, 18.671], [0.38, 6.514, 24.038], [5.627, 6.469, 22.092], [3.891, 2.401, 20.416], [9.137, 6.19, 19.998], [5.638, 8.998, 22.288], [2.133, 6.473, 22.087], [5.742, 10.252, 18.387], [2.908, 5.482, 18.007], [7.378, 1.256, 24.075], [0.385, 9.311, 24.104], [0.383, 1.255, 24.065], [9.174, 0.945, 19.989], [3.885, 7.881, 22.567], [7.378, 6.514, 24.046], [7.348, 3.665, 18.869], [4.025, 7.619, 20.381], [0.443, 4.294, 16.769], [7.409, 2.374, 20.456], [9.125, 6.47, 22.088], [7.388, 9.31, 24.109], [9.263, 5.877, 15.794], [3.908, 5.07, 20.239], [3.836, -0.125, 20.135], [2.133, 5.222, 23.676], [6.237, 3.835, 14.436], [7.378, 2.627, 22.601], [0.337, 2.318, 20.424], [7.309, 8.979, 18.951], [9.131, 5.221, 23.678], [0.179, 7.584, 20.373], [8.994, 4.805, 18.479], [5.636, -0.041, 23.692], [2.137, 1.217, 22.112], [0.218, 3.563, 18.706], [9.134, 8.999, 22.286], [2.137, -0.04, 23.69], [5.731, 7.609, 18.416], [2.2, 1.103, 19.887], [4.008, 8.91, 18.678], [7.38, 5.081, 20.373], [2.11, 8.164, 18.941], [4.033, 8.05, 13.834], [1.268, 6.231, 15.425], [8.556, 3.756, 14.67], [0.186, 5.782, 16.462], [3.545, 6.04, 15.943], [7.85, 1.41, 14.678], [8.474, 2.702, 12.663], [8.732, 7.52, 18.443], [1.01, 5.671, 13.317], [7.299, 6.867, 16.727], [5.777, 3.241, 15.77], [10.631, 3.79, 14.006], [3.424, 8.262, 16.685], [0.38, 6.654, 17.677], [7.151, 3.412, 16.614], [5.756, 6.612, 12.474], [5.83, 5.015, 18.393], [7.108, 0.573, 16.581], [0.28, 2.599, 12.315], [0.546, -0.113, 19.729], [9.518, 8.825, 13.233]]}, "run_times": ["melt and quench of 2 cells with the learned potential PET-MAD, 64 runs (166 atoms): 2,109 to 5,119 s each on 4 vCPUs (AMD EPYC, Intel Xeon).", "r²SCAN relaxation, 128 runs (166 atoms): 110 to 1,414 s each on 16 vCPUs (AMD EPYC, Intel Xeon).", "HSE06 single point, 4 runs (166 atoms): 738 to 1,141 s each on 16 vCPUs (Intel Xeon)."]}